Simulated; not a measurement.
{"formula": "K2LiVO4", "space_group": "C2/m", "property": "band gap", "method": {"name": "HSE06, without phonons or spin–orbit coupling, but for the values that name the coupling", "program": "dft"}, "notes": ["Coordinates of k are in the reciprocal axes of the conventional cell."], "values": {"band_gap_eV": 5.65, "gap_type": "indirect", "valence_top_at": "Γ", "conduction_bottom_at": "zone-boundary point k = (1, 0, 0)", "least_direct_gap_eV": 5.7, "least_direct_gap_at": "Γ", "band_gap_with_spin_orbit_eV": 5.65}, "structure": {"cell": {"a": 8.368, "b": 7.68, "c": 7.479, "beta": 90.34}, "sites": [["K", "4g", 0, 0.2154, 0], ["K", "4i", 0.299, 0, 0.3245], ["Li", "4h", 0, 0.1765, 0.5], ["V", "4i", 0.2875, 0, 0.7444], ["O", "4i", 0.0975, 0, 0.6567], ["O", "4i", 0.279, 0, 0.9728], ["O", "8j", 0.1123, 0.3193, 0.3282]], "relaxed_in": "r²SCAN", "starting_structure": "a measured one from the Crystallography Open Database"}, "ground_state": {"method": "r²SCAN", "program": "dft", "energy_above_hull_meV_per_atom": 0, "band_gap_eV": 4.39, "magnetic_order": "none"}, "notes_on_the_results": {"notes": ["Spin–orbit coupling doesn't change the gap in r²SCAN on this structure, and so is taken not to change HSE06's."], "on_the_method": {"known_error": "In our tests on 35 oxides of early transition metals to which it gave over 4 eV, HSE06's gap was always wider than the measured one, mostly an edge of absorption, by 1.0 eV on average."}}, "run_times": {"this_property": ["HSE06 single point with band energies (16 atoms, 30 k-points, bands at 5 k-points): 20 s on 16 vCPUs (AMD EPYC).", "r²SCAN+SOC single point with band energies (16 atoms, 36 k-points, with a search for the band edges over many further k-points): 15 s on 16 vCPUs (AMD EPYC).", "Together these used 9.3 vCPU-minutes.", "Of these, the runs added for a study of the band edges with spin–orbit coupling (methods run: r²SCAN+SOC) used 4.0 vCPU-minutes.", "A calculation may also rest on runs that weren't added for it."]}}